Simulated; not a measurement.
{"formula": "HoSCl", "space_group": "Pmmn", "property": "orbital make-up of the electronic states", "method": {"name": "r²SCAN+rVV10, with Löwdin's projections of the states", "program": "our DFT code", "known_error": "In our tests on 61 crystals, our DFT code and VASP agreed within 0.05 eV on a centre and 1 point on a share nine times in ten, but another choice of orbitals often changes a share by 10 to 60% of itself, and typically moves a centre by 0.1 eV, or by 0.3 for an early metal's d and 0.7 for a metal's p."}, "notes": ["Our DFT code projects the states on free atoms' orbitals, made orthogonal by Löwdin's method, and our own script averages over energy, so counts and shares are approximate.", "A shell's centre is the mean energy of the middle 80% of its filled states, over all its element's atoms, and its marks are the means around their 10% and 90% points. Its count includes its share of the bonds, so a formally empty shell has one too.", "Energies are from the valence-band top, and states are counted down to −17 eV. A shell may have gaps between its marks, so its centre is a mean and needn't be a level. Weight in a distant band can pull a mark far out, and the centre too.", "The shares of the highest filled and the lowest empty state are means over any states that are degenerate with them. Those within 0.3 eV can differ, since a flatter band nearby can outweigh that state.", "The rest of the states lies in shells that aren't named, such as most elements' outer s, or in no orbital, as between the atoms. Most metals' empty p shells aren't projected on, so their neighbours' counts and shares take in part of that weight.", "The d shell of Ho is wide enough to take in part of the neighbours' states, so its weight in the filled states can be too high.", "The remaining notes are on the crystal's structure and ground state.", "Ho is calculated as trivalent, with its 4f electrons held in the core, so their moment and levels are left out. Its PAW file is pslibrary's, regenerated with an added f projector that was set by agreement with VASP.", "The gap in r²SCAN+rVV10 is usually too narrow, but the 4f levels that are left out, above all Pr's and Tb's, can really lie inside a wide gap, and make the real one narrower still."], "structure": {"origin_choice": 2, "cell": {"a": 3.955, "b": 5.314, "c": 7.425}, "sites": [["Ho", "2a", 0.25, 0.25, 0.1546], ["S", "2b", 0.25, 0.75, 0.0979], ["Cl", "2b", 0.25, 0.75, 0.6097]], "relaxed_in": "r²SCAN+rVV10", "starting_structure": "a calculated one, made by putting other elements into a structure from the Materials Project or the Crystallography Open Database and relaxing it with the learned potential PET-OMat"}, "values": {"filled_shells": {"Ho 5d": {"electrons_per_atom": 1.7, "centre_eV": null, "lower_mark_eV": null, "upper_mark_eV": -1.0}, "S 3p": {"electrons_per_atom": 4.7, "centre_eV": -1.49, "lower_mark_eV": -3.0, "upper_mark_eV": -0.5}, "Cl 3p": {"electrons_per_atom": 5.4, "centre_eV": -2.56, "lower_mark_eV": -3.4, "upper_mark_eV": -1.3}}, "shares_within_0.3_eV_of_the_valence_band_top_percent": {"S 3p": 87, "Cl 3p": 6, "Ho 5d": 5, "the rest": 2}, "shares_within_0.3_eV_of_the_conduction_band_bottom_percent": {"Ho 5d": 78, "S 3p": 8, "Cl 3p": 5, "the rest": 9}, "shares_of_the_highest_filled_state_percent": {"S 3p": 97, "Cl 3p": 1, "the rest": 2}, "shares_of_the_lowest_empty_state_percent": {"Ho 5d": 75, "S 3p": 8, "Cl 3p": 2, "the rest": 15}}, "ground_state": {"method": "r²SCAN+rVV10", "program": "our DFT code", "energy_above_hull_meV_per_atom": 11, "magnetic_order_without_4f_moments": "none"}, "notes_on_the_results": {"notes": ["Part of Ho 5d lies far down, among the s bands, which pull its lower mark down to −12.1 eV, and can pull its centre too, which comes out at −3.44 eV, so neither is given as a value.", "The remaining notes are on the crystal's structure and ground state.", "The crystal lies 11 meV per atom above another structure of this formula, one built by analogy with a form of DySCl, in space group P2_1/c."]}, "run_times": {"this_property": ["Our DFT code, r²SCAN+rVV10 single point with density of states (6 atoms, 140 k-points, 1,232-point k-mesh for the density of states): 11 s on 16 vCPUs (Intel Xeon)."]}}